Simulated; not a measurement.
{"material": "amorphous SiO₂/largely crystalline HfO₂ with an oxide layer of 50% Mo and 50% Tm", "family": "dipole layers between amorphous silica and largely crystalline hafnia", "design": {"dopant": "Mo", "codopant": "Tm", "share": 50}, "added_cations_1e14_per_cm2": {"Mo": 3.63, "Tm": 3.63}, "method": "Learned potentials made this structure. NEP89 quenched the two films, and PET-MAD relaxed them, and then, with every mass set to 25 u, melted the middle of the stack at 5000 K, held it at 3200 K for 4.5 ps, cooled it to 1400 K in 9 ps and then to 100 K, and relaxed it. r²SCAN in our DFT code at 500 eV (PAW, Γ point, dipole correction) then relaxed it for up to 12 steps, towards 0.12 eV/Å. Atoms tagged 0 stayed where the potentials put them, and those tagged 2 moved as one body. The undoped stacks' and crystalline oxides' values were calculated beforehand in our DFT code, with the same PAW files. A threshold shift is the vacuum step of a blank, which is the same stack with a layer of HfO₂, less this stack's. The learned potential is poor for open 4f shells, so it melted Lu in place of Tm, and only the DFT relaxation tells the two apart. There Tm is trivalent, with its 4f electrons held in the core, so their levels are left out of the gap.", "check_against_measurements": "This method missed its check: for six elements, differences between mean shifts were 0.32 V off, where 0.25 was allowed and predicting no change gives 0.44. That supports a large change's direction, and not its size. The other quantities are unchecked. No measured shift was compared for Mo. No measured shift was compared for Tm.", "limits": "There is no silicon channel, gate metal or fixed charge, and the layer was put at the interface by hand. The potentials have no explicit long-range electrostatics. PET-MAD's energies favour large dipoles more than r²SCAN's do, so it probably exaggerates differences between layers. The slab's free faces can set its gap. The melt's height is fixed by an assumed volume for each oxide, which the added thickness mostly repeats.", "note": "This is one small glass. Its step scatters from glass to glass by 0.6 to 1.2 V, depending on the layer, so only the mean of many is a prediction. A state's shares are as our DFT code divides it among the atoms, and another division would give other shares.", "caution": "Some of these results are doubtful; see the notes after them.", "zero_of_the_shifts": "The blank only adds HfO₂ to HfO₂, which should shift nothing, yet its vacuum step lies 0.26 ± 0.05 V from that of the stack with no layer, for an unknown cause. So the zero of these shifts is unsure by about that much, and those from the blank were mostly more negative than the measured ones. This layer's mean shift is negative from the blank and positive from the stack with no layer, so the calculation doesn't show which way it moves a threshold.", "threshold_shift_of_all_cells_V": {"mean": -0.023, "standard_error": 0.073, "cells": 126, "mean_from_the_stack_with_no_layer": 0.239}, "r2SCAN": {"vacuum_step_hafnia_less_silica_eV": -3.648, "slab_gap_eV": 0.467, "highest_filled_state_shares": {"Si": 0.04, "O": 0.95, "Hf": 0.0, "Mo": 0.0, "Tm": 0.01}, "lowest_empty_state_shares": {"Si": 0.0, "O": 0.4, "Hf": 0.02, "Mo": 0.56, "Tm": 0.01}, "threshold_shift_V": 2.047, "largest_force_left_eV_per_angstrom": 1.091, "dopants": {"Mo": {"effective_coordination_number": 3.91, "oxygen_bond_angstrom": 1.776, "share_of_its_oxygens_on_Si": 0.19, "share_of_its_oxygens_on_Hf": 0.38}, "Tm": {"effective_coordination_number": 4.7, "oxygen_bond_angstrom": 2.184, "share_of_its_oxygens_on_Si": 0.28, "share_of_its_oxygens_on_Hf": 0.5}}, "Si_O_Si_bridges": 44, "oxygens_on_one_Si": 8, "O_O_bonds": 0}, "structure_from_the_learned_potentials": {"cell_angstrom": [10.5, 10.5, 30.0], "elements": "Si Si Si Si O Si O O O O O O O O Si O Si O O O O Si Si O Si O Si Si O Si O Si O O Si O O Si Si O Si O O O Si O Si O O O O O O O O Si O O O Si O O O O O O Si O O O Si O O O O Hf Hf Hf O O Hf O Hf O Hf O O Hf O O Hf Hf O O Hf Hf O O Hf Hf O O O O Hf O O Hf O Hf O O Hf O O O O O O O Hf O O O O Hf Hf O O O O O Hf Hf O O O O O O O O Hf Hf Mo O O O O O Mo O Tm Tm O O Tm O O O O Tm O O Mo O Mo O O O", "tags": "10110101010010101001100110010000001010010001110011011111001011010101111012222222211112211112212111111122111221212121221211121121221112221212222211111111111111111111111111", "positions_angstrom": [[2.252, 1.296, 12.575], [0.029, 0.477, 6.256], [3.086, 3.976, 11.98], [1.98, 0.377, 9.8], [0.359, 4.674, 5.617], [10.003, 1.883, 13.354], [9.82, 3.483, 7.639], [9.679, 0.538, 12.48], [0.684, 6.24, 7.826], [3.374, 2.47, 12.57], [0.181, 1.954, 5.604], [3.672, 9.9, 7.908], [10.446, 7.324, 10.161], [10.15, 7.222, 5.628], [4.673, 3.86, 9.569], [7.643, 7.976, 5.706], [10.35, 5.992, 9.21], [6.54, 6.491, 7.504], [8.519, 3.264, 5.336], [5.834, 10.478, 9.258], [1.06, 8.204, 12.471], [5.299, 6.483, 8.516], [2.772, 0.63, 7.307], [4.001, 5.071, 12.791], [8.613, 10.076, 11.721], [7.267, 3.893, 7.558], [9.726, 9.904, 8.777], [3.765, 6.251, 13.839], [4.418, 3.445, 8.007], [9.18, 8.419, 6.132], [9.658, 9.838, 5.456], [4.358, 3.107, 6.437], [4.987, 6.878, 5.425], [2.139, 1.494, 8.535], [0.082, 4.53, 11.811], [1.559, 10.446, 6.464], [2.803, 10.304, 12.983], [0.732, 6.16, 6.196], [6.57, 6.749, 5.915], [5.012, 7.955, 9.235], [3.713, 6.039, 6.088], [9.44, 8.628, 7.751], [3.912, 6.239, 7.692], [5.413, 2.77, 10.423], [4.566, 9.546, 9.217], [3.538, 7.745, 13.24], [8.556, 4.02, 8.513], [9.779, 0.637, 7.7], [1.588, 4.408, 12.395], [9.01, 8.517, 12.065], [2.232, 6.563, 5.695], [9.785, 3.217, 12.372], [5.458, 5.307, 9.592], [4.761, 7.304, 17.198], [8.286, 2.998, 9.705], [10.238, 7.502, 11.769], [7.074, 5.351, 5.265], [8.817, 5.601, 8.836], [9.32, 1.889, 14.818], [9.993, 3.36, 6.027], [0.279, 4.742, 10.2], [1.594, 1.247, 11.101], [3.708, 4.437, 5.74], [0.75, 9.874, 9.411], [3.584, 1.677, 6.348], [4.168, 4.631, 17.227], [7.146, 3.866, 5.934], [3.265, 4.125, 10.391], [3.311, 9.996, 10.258], [8.75, 10.184, 10.027], [2.309, 8.804, 13.274], [5.812, 2.971, 5.703], [2.434, 3.138, 19.099], [0.65, 6.716, 24.682], [7.654, 6.716, 24.675], [4.153, 0.097, 23.204], [5.902, 2.762, 24.305], [7.653, 0.099, 23.206], [5.903, 4.232, 22.912], [9.405, 6.761, 22.719], [9.402, 2.761, 24.312], [5.841, 0.581, 19.016], [4.288, 9.746, 19.243], [7.627, 2.993, 20.616], [0.52, 9.716, 19.428], [5.904, 6.76, 22.719], [9.403, 4.232, 22.921], [4.147, 4.425, 19.381], [9.269, 8.514, 18.763], [3.895, 8.14, 20.356], [7.659, 9.832, 19.197], [7.653, 5.347, 23.202], [7.649, 3.909, 24.732], [0.582, 5.584, 21.015], [0.653, 5.349, 23.208], [7.618, 4.266, 18.909], [4.166, 2.935, 20.875], [7.739, 8.226, 20.782], [0.764, 4.298, 19.328], [2.43, 1.737, 20.611], [0.712, 2.883, 20.882], [2.348, 0.125, 19.206], [2.399, 1.512, 22.722], [2.402, 9.485, 22.921], [9.413, 1.907, 20.645], [0.632, 0.362, 21.107], [0.701, 4.212, 17.194], [0.651, 0.099, 23.208], [5.904, 1.509, 22.722], [6.005, 7.059, 20.585], [2.399, 6.763, 22.724], [1.298, 8.592, 17.732], [4.153, 5.348, 23.203], [4.111, 5.664, 21.085], [4.154, 6.714, 24.678], [3.738, 9.746, 17.107], [9.402, 9.484, 22.916], [4.154, 3.907, 24.73], [4.209, 0.367, 20.999], [5.904, 9.481, 22.915], [5.899, 1.883, 20.628], [7.658, 0.447, 20.95], [7.701, 5.696, 21.048], [0.652, 1.467, 24.683], [9.287, 5.799, 18.888], [9.298, 6.971, 20.598], [2.402, 2.761, 24.308], [9.577, 0.588, 19.089], [7.651, 9.158, 24.732], [0.65, 9.159, 24.733], [0.688, 8.103, 20.579], [7.804, 0.288, 17.311], [2.36, 6.872, 20.674], [2.401, 8.012, 24.309], [4.153, 9.156, 24.732], [0.653, 3.909, 24.735], [6.026, 8.582, 19.081], [7.653, 1.466, 24.682], [2.396, 5.693, 19.098], [4.152, 1.465, 24.677], [2.403, 4.234, 22.919], [9.402, 1.512, 22.725], [5.903, 8.01, 24.305], [9.402, 8.01, 24.305], [3.871, 3.244, 16.143], [7.258, 5.657, 17.049], [2.371, 3.502, 15.245], [0.207, 6.662, 16.119], [1.05, 0.604, 16.704], [2.548, 6.02, 14.894], [2.048, 9.677, 16.564], [5.769, 3.122, 18.88], [6.226, 1.709, 17.124], [6.926, 1.441, 10.234], [10.358, 4.507, 14.609], [7.782, 3.088, 17.269], [8.987, 7.096, 17.178], [1.109, 1.689, 13.637], [5.221, 6.263, 14.654], [7.217, 8.028, 16.045], [5.389, 2.926, 15.318], [9.41, 1.773, 16.885], [9.552, 3.217, 19.028], [3.897, 1.807, 17.145], [1.015, 5.108, 15.643], [5.914, 5.611, 19.25], [6.023, 6.745, 16.241], [7.183, 0.193, 11.95], [9.991, 5.994, 12.345], [1.885, 8.943, 14.921]]}, "structure_after_r2SCAN": {"cell_angstrom": [10.5, 10.5, 30.0], "elements": "Si Si Si Si O Si O O O O O O O O Si O Si O O O O Si Si O Si O Si Si O Si O Si O O Si O O Si Si O Si O O O Si O Si O O O O O O O O Si O O O Si O O O O O O Si O O O Si O O O O Hf Hf Hf O O Hf O Hf O Hf O O Hf O O Hf Hf O O Hf Hf O O Hf Hf O O O O Hf O O Hf O Hf O O Hf O O O O O O O Hf O O O O Hf Hf O O O O O Hf Hf O O O O O O O O Hf Hf Mo O O O O O Mo O Tm Tm O O Tm O O O O Tm O O Mo O Mo O O O", "tags": "10110101010010101001100110010000001010010001110011011111001011010101111012222222211112211112212111111122111221212121221211121121221112221212222211111111111111111111111111", "positions_angstrom": [[2.334, 1.453, 12.556], [0.029, 0.477, 6.256], [3.199, 4.094, 11.923], [1.972, 0.416, 9.806], [0.359, 4.674, 5.617], [10.048, 1.973, 13.082], [9.82, 3.483, 7.639], [9.826, 0.678, 12.144], [0.684, 6.24, 7.826], [3.434, 2.634, 12.629], [0.181, 1.954, 5.604], [3.672, 9.9, 7.908], [10.419, 7.395, 10.146], [10.15, 7.222, 5.628], [4.676, 3.875, 9.544], [7.643, 7.976, 5.706], [10.337, 6.052, 9.187], [6.54, 6.491, 7.504], [8.519, 3.264, 5.336], [5.778, 10.471, 9.347], [1.225, 8.365, 12.368], [5.299, 6.483, 8.516], [2.772, 0.63, 7.307], [4.238, 5.189, 12.58], [8.673, 10.13, 11.652], [7.267, 3.893, 7.558], [9.726, 9.904, 8.777], [4.07, 6.46, 13.511], [4.418, 3.445, 8.007], [9.18, 8.419, 6.132], [9.658, 9.838, 5.456], [4.358, 3.107, 6.437], [4.987, 6.878, 5.425], [2.139, 1.494, 8.535], [0.24, 4.704, 11.802], [1.559, 10.446, 6.464], [2.953, 10.496, 12.974], [0.732, 6.16, 6.196], [6.57, 6.749, 5.915], [4.993, 7.942, 9.256], [3.713, 6.039, 6.088], [9.44, 8.628, 7.751], [3.912, 6.239, 7.692], [5.368, 2.8, 10.467], [4.529, 9.523, 9.234], [3.779, 7.914, 12.853], [8.556, 4.02, 8.513], [9.779, 0.637, 7.7], [1.737, 4.6, 12.446], [9.143, 8.627, 12.133], [2.232, 6.563, 5.695], [9.918, 3.404, 12.301], [5.475, 5.307, 9.59], [5.132, 7.793, 16.869], [8.29, 3.042, 9.741], [10.362, 7.634, 11.747], [7.074, 5.351, 5.265], [8.817, 5.601, 8.836], [9.178, 1.89, 14.438], [9.993, 3.36, 6.027], [0.379, 4.876, 10.208], [1.718, 1.386, 11.082], [3.708, 4.437, 5.74], [0.696, 9.942, 9.516], [3.584, 1.677, 6.348], [4.688, 5.189, 16.913], [7.146, 3.866, 5.934], [3.242, 4.167, 10.33], [3.248, 9.955, 10.269], [8.67, 10.127, 9.976], [2.546, 8.943, 13.051], [5.812, 2.971, 5.703], [3.021, 3.779, 18.735], [1.262, 7.498, 24.325], [8.266, 7.498, 24.318], [4.765, 0.879, 22.848], [6.514, 3.544, 23.948], [8.265, 0.881, 22.849], [6.515, 5.014, 22.555], [10.017, 7.543, 22.362], [10.014, 3.543, 23.955], [6.509, 1.235, 18.657], [4.897, 10.465, 18.838], [8.228, 3.707, 20.262], [1.098, 10.436, 18.991], [6.516, 7.542, 22.362], [10.016, 5.014, 22.564], [4.806, 5.128, 19.055], [9.905, 9.194, 18.345], [4.498, 8.918, 20.011], [8.25, 10.49, 18.882], [8.265, 6.129, 22.845], [8.261, 4.691, 24.375], [1.158, 6.355, 20.67], [1.265, 6.131, 22.851], [8.26, 4.854, 18.457], [4.788, 3.658, 20.515], [8.359, 8.972, 20.396], [1.437, 4.999, 19.125], [3.047, 2.408, 20.24], [1.362, 3.579, 20.621], [2.957, 0.766, 18.885], [3.012, 2.294, 22.366], [3.014, 10.267, 22.564], [10.026, 2.634, 20.284], [1.2, 1.08, 20.704], [1.444, 5.301, 17.076], [1.263, 0.881, 22.851], [6.517, 2.291, 22.365], [6.607, 7.729, 20.229], [3.011, 7.545, 22.367], [2.226, 8.768, 17.709], [4.765, 6.13, 22.846], [4.793, 6.448, 20.754], [4.766, 7.496, 24.321], [4.235, 10.312, 16.657], [10.014, 10.266, 22.559], [4.766, 4.689, 24.374], [4.843, 1.092, 20.617], [6.516, 10.263, 22.558], [6.53, 2.588, 20.238], [8.259, 1.177, 20.628], [8.293, 6.476, 20.76], [1.264, 2.249, 24.326], [9.653, 6.564, 18.474], [9.89, 7.696, 20.185], [3.015, 3.543, 23.951], [10.117, 1.311, 18.72], [8.263, 9.94, 24.376], [1.262, 9.941, 24.376], [1.259, 8.857, 20.239], [8.351, 0.694, 16.914], [2.964, 7.684, 20.313], [3.014, 8.794, 23.952], [4.765, 9.938, 24.375], [1.265, 4.691, 24.378], [6.611, 9.225, 18.693], [8.265, 2.248, 24.325], [3.081, 6.344, 18.902], [4.764, 2.247, 24.32], [3.015, 5.016, 22.562], [10.014, 2.294, 22.368], [6.515, 8.792, 23.948], [10.014, 8.792, 23.948], [4.259, 3.654, 16.051], [7.684, 6.121, 16.641], [2.652, 3.671, 15.334], [0.272, 7.053, 15.431], [1.338, 0.53, 16.643], [2.874, 6.227, 14.608], [2.6, 9.782, 16.33], [6.404, 3.773, 18.475], [6.838, 2.252, 16.662], [6.905, 1.466, 10.247], [10.625, 4.337, 14.851], [8.507, 3.487, 16.968], [9.277, 7.772, 16.729], [1.12, 1.781, 13.595], [5.512, 6.591, 14.325], [7.464, 8.439, 15.582], [5.651, 3.37, 15.01], [9.964, 2.018, 16.327], [10.192, 4.053, 18.808], [4.572, 2.285, 17.129], [1.264, 5.532, 15.344], [6.545, 6.262, 18.923], [6.329, 7.132, 15.877], [7.273, 0.242, 12.022], [10.206, 6.149, 12.431], [2.313, 8.932, 14.772]]}, "notes_on_the_results": {"known_limit": "Where our DFT code holds a lanthanide's 4f shell in the core, it uses pslibrary's PAW files with an added f projector. That projector was set by agreement with VASP, so a repeat in VASP isn't wholly independent. "}, "run_times": ["melt and quench of 2 cells with the learned potential PET-MAD, 64 runs (170 atoms): 2,460 to 6,256 s each on 4 vCPUs (AMD EPYC, Intel Xeon).", "r²SCAN relaxation in our DFT code, 127 runs (170 atoms): 142 to 1,276 s each on 16 vCPUs (AMD EPYC, Intel Xeon).", "HSE06 single point in our DFT code, 4 runs (170 atoms): 620 to 1,234 s each on 16 vCPUs (AMD EPYC, Intel Xeon)."]}